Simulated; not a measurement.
{"formula": "Ba2SrCrN4", "space_group": "Pmmn", "property": "band gap under pressure", "method": {"name": "r²SCAN, from cells of slightly less and more volume with the shape and atoms relaxed, at 0 K", "program": "dft", "known_error": "In our tests of r²SCAN on nine mostly stiff crystals without moments, the gap's dE/d ln V was on average 1.0 eV from the measured one and its dE/dP 7 meV per GPa, though a soft crystal's error per GPa can be many times that."}, "notes": ["The remaining notes are on the crystal's structure and ground state.", "The gap in r²SCAN is typically 20 to 30% too narrow, by our tests."], "caution": "Some of these results are doubtful; see the notes after them.", "structure": {"origin_choice": 2, "cell": {"a": 5.898, "b": 8.102, "c": 6.144}, "sites": [["Ba", "4e", 0.25, 0.0074, 0.2151], ["Sr", "2a", 0.25, 0.25, 0.7191], ["Cr", "2b", 0.25, 0.75, 0.8018], ["N", "4e", 0.25, 0.5684, 0.653], ["N", "4f", 0.5152, 0.25, 0.0228]], "relaxed_in": "r²SCAN", "starting_structure": "a calculated one from the Alexandria database"}, "values": {"gap_slope_with_pressure_meV_per_GPa": 21.7, "gap_slope_with_log_volume_eV": -1.48, "least_direct_gap_slope_with_log_volume_eV": -1.51, "hydrostatic_bulk_modulus_GPa": 68.2}, "ground_state": {"method": "r²SCAN", "program": "dft", "energy_above_hull_meV_per_atom": 91, "band_gap_eV": 1.23, "magnetic_order": "none"}, "notes_on_the_results": {"notes": ["With 2% less and more volume (steps of 0.02 in ln V), and the shape and atoms relaxed, the pressure changes by +1.41 and −1.31 GPa, which is a bulk modulus of 68.2 GPa. Each 1% of volume changes a by 0.47%, b by 0.08% and c by 0.45%.", "The r²SCAN gap changes by +30 meV when squeezed and by −29 meV when stretched, so dE/d ln V is −1.48 eV and dE/dP is 21.7 meV per GPa.", "The least direct gap changes by +30 meV when squeezed and by −30 meV when stretched, so its dE/d ln V is −1.51 eV and its dE/dP is 22.1 meV per GPa.", "In this method a strain lowers the structure's energy, so it is mechanically unstable, and these results are for it with its symmetry kept."]}, "run_times": {"this_property": ["r²SCAN relaxation in a fixed cell, 6 runs (16 atoms, 144 k-points): from 12 s (2 steps) to 22 s (4 steps) on 16 vCPUs (AMD EPYC), summing to 96 s.", "r²SCAN single point with band energies, 3 runs (16 atoms, 36 k-points, bands at 50 k-points): 9 to 12 s each on 16 vCPUs (AMD EPYC), summing to 31 s.", "Together these used 34 vCPU-minutes."]}}